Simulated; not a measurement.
{"formula": "Na3Y(CO3)3", "space_group": "Ama2", "property": "phonon spectrum", "method": {"name": "harmonic phonons by finite displacements in r²SCAN", "program": "The DFT code for the forces and phonopy 4.13 for the dynamical matrices, with our own scripts for the force constants, their interpolation and the sums", "known_error": "In our tests of r²SCAN on insulators without moments, the highest optical frequency at Γ, without any longitudinal shift, was typically 1.3% from the measured one (91 crystals) and the entropy at 298 K 1.2% (62), with nine in ten within about 6 and 4%, but one soft polar mode was 30% too low. Those tests had phonopy's usual interpolation, and not this one, which hasn't been tested against measurement. It's least sure for the softest sound waves, which it can make too stiff or too soft, and so for the displacements, above all in layers, chains or molecules."}, "notes": ["The force constants are from frozen waves at 6 distinct wavevectors, on a superlattice that is at least 12 Å across.", "The LO–TO splitting is from Born charges and ε∞ found by perturbation theory with r²SCAN.", "The optical frequencies at Γ are without the shift of the longitudinal modes.", "The sums over the modes are given whether or not the crystal survives to each temperature, and leave out anharmonicity and thermal expansion.", "An instability between the calculated wavevectors could be missed, as could a weak one to a uniform strain.", "The Debye temperature is that of a Debye spectrum with the same mean frequency, and can lie far from the usual one, which rests on the sound waves.", "Wavevectors q are in the reciprocal axes of the conventional cell. After ≡ comes the shortest equivalent one.", "The remaining notes are on the crystal's structure and ground state.", "The gap in r²SCAN is typically 20 to 30% too narrow, by our tests."], "structure": {"cell": {"a": 9.85, "b": 10.883, "c": 7.03}, "sites": [["Na", "4a", 0, 0, 0], ["Na", "4b", 0.25, 0.0189, 0.3154], ["Na", "4b", 0.25, 0.2967, 0.4292], ["Y", "4b", 0.25, 0.2281, 0.9279], ["C", "4b", 0.25, 0.0129, 0.7019], ["C", "8c", 0.0016, 0.293, 0.7553], ["O", "4b", 0.25, 0.0116, 0.888], ["O", "4b", 0.25, 0.1183, 0.6208], ["O", "4b", 0.25, 0.4126, 0.1079], ["O", "8c", 0.0135, 0.191, 0.8434], ["O", "8c", 0.1099, 0.3586, 0.732], ["O", "8c", 0.1139, 0.1686, 0.1957]], "relaxed_in": "r²SCAN", "starting_structure": "a measured one from the Crystallography Open Database"}, "values": {"has_imaginary_modes": false, "highest_frequency_cm-1": 1614, "optical_frequencies_at_gamma_cm-1": [80, 86, 88, 92, 94, 122, 126, 130, 134, 142, 142, 146, 151, 153, 159, 160, 165, 167, 170, 175, 175, 179, 181, 181, 185, 192, 194, 194, 201, 206, 207, 213, 214, 218, 221, 226, 226, 229, 232, 235, 237, 243, 251, 252, 257, 262, 268, 275, 278, 283, 293, 298, 303, 315, 318, 324, 355, 680, 680, 683, 690, 690, 697, 730, 732, 736, 738, 744, 751, 837, 842, 845, 845, 855, 855, 1082, 1082, 1097, 1100, 1107, 1107, 1409, 1413, 1429, 1436, 1458, 1477, 1479, 1485, 1506, 1513, 1518, 1587], "highest_longitudinal_frequency_at_gamma_cm-1": 1614, "frequencies_at_zone_boundary_cm-1": {"q = (0, 1/2, 1/2)": [49, 67, 74, 77, 89, 90, 104, 115, 122, 122, 128, 133, 135, 141, 143, 146, 149, 155, 159, 161, 161, 170, 171, 172, 175, 185, 187, 192, 195, 200, 201, 205, 206, 210, 216, 220, 221, 226, 232, 232, 235, 237, 240, 241, 248, 250, 251, 257, 266, 269, 282, 284, 290, 293, 305, 308, 310, 324, 350, 355, 682, 682, 683, 686, 692, 694, 729, 731, 734, 739, 743, 748, 837, 840, 850, 851, 852, 854, 1083, 1084, 1098, 1099, 1107, 1107, 1397, 1418, 1429, 1436, 1457, 1496, 1498, 1502, 1503, 1515, 1546, 1590], "q = (1/2, 0, 0)": [51, 51, 54, 54, 86, 86, 112, 112, 125, 125, 132, 132, 140, 140, 144, 144, 155, 155, 156, 156, 170, 170, 178, 178, 184, 184, 192, 192, 194, 194, 202, 202, 208, 208, 214, 214, 222, 222, 224, 224, 230, 230, 233, 233, 244, 244, 256, 256, 258, 258, 277, 277, 300, 300, 302, 302, 342, 342, 347, 347, 679, 679, 686, 686, 694, 694, 734, 734, 737, 737, 746, 746, 840, 840, 845, 845, 855, 855, 1082, 1082, 1102, 1102, 1104, 1104, 1411, 1411, 1442, 1442, 1478, 1478, 1486, 1486, 1510, 1510, 1581, 1581], "q = (1/2, 1/2, 1/2)": [61, 66, 76, 92, 94, 104, 105, 113, 116, 120, 128, 130, 135, 138, 143, 147, 152, 154, 158, 159, 162, 168, 173, 174, 182, 182, 189, 189, 197, 200, 204, 205, 208, 211, 215, 217, 222, 226, 227, 230, 232, 237, 239, 244, 251, 253, 254, 257, 263, 269, 284, 289, 290, 292, 298, 299, 314, 326, 345, 353, 681, 681, 687, 688, 690, 691, 731, 734, 735, 738, 739, 746, 838, 839, 850, 850, 853, 853, 1083, 1084, 1102, 1102, 1104, 1104, 1401, 1406, 1439, 1444, 1457, 1486, 1496, 1503, 1517, 1518, 1540, 1586], "q = (0, 0, 1) ≡ (0, 1, 0)": [72, 77, 83, 85, 85, 91, 109, 116, 124, 125, 130, 130, 134, 142, 146, 150, 157, 159, 163, 165, 168, 169, 174, 179, 179, 184, 190, 195, 197, 199, 199, 202, 210, 214, 215, 218, 220, 222, 227, 228, 233, 235, 235, 243, 246, 248, 259, 261, 277, 277, 277, 278, 289, 291, 293, 310, 320, 325, 337, 368, 682, 682, 684, 686, 691, 693, 728, 731, 734, 736, 741, 744, 837, 840, 844, 845, 856, 858, 1083, 1084, 1098, 1100, 1107, 1107, 1410, 1416, 1429, 1436, 1445, 1465, 1473, 1504, 1530, 1541, 1559, 1602], "q = (1/2, 0, 1) ≡ (1/2, 1, 0)": [77, 77, 92, 92, 98, 98, 122, 122, 127, 127, 133, 133, 137, 137, 144, 144, 153, 153, 164, 164, 168, 168, 171, 171, 183, 183, 185, 185, 202, 202, 206, 206, 206, 206, 217, 217, 224, 224, 228, 228, 235, 235, 243, 243, 247, 247, 258, 258, 272, 272, 282, 282, 287, 287, 303, 303, 319, 319, 355, 355, 682, 682, 688, 688, 690, 690, 733, 733, 735, 735, 738, 738, 838, 838, 845, 845, 857, 857, 1084, 1084, 1102, 1102, 1104, 1104, 1413, 1413, 1433, 1433, 1458, 1458, 1484, 1484, 1537, 1537, 1582, 1582]}, "dispersion_cm-1": {"(ζ, 0, 0)": {"ζ = 0": [0, 0, 0, 80, 86, 88, 93, 94, 126, 126, 133, 134, 142, 143, 146, 153, 154, "…", 1485, 1506, 1518, 1574, 1587], "ζ = 1/4*": [27, 27, 56, 74, 77, 84, 98, 106, 123, 129, 132, 137, 141, 143, 145, "…", 1487, 1506, 1515, 1576, 1585], "ζ = 1/2": [51, 51, 54, 54, 86, 86, 112, 112, 125, 125, 132, 132, 140, 140, 144, 144, 155, 155, 156, 156, 170, 170, 178, 178, 184, 184, 192, 192, 194, 194, "…", 1442, 1442, 1478, 1478, 1486, 1486, 1510, 1510, 1581, 1581]}, "(0, ζ, 0)": {"ζ = 0": [0, 0, 0, 80, 86, 88, 92, 94, 122, 126, 130, 134, 142, 143, 147, 151, 153, "…", 1506, 1513, 1516, 1562, 1614], "ζ = 1/2*": [47, 50, 82, 83, 86, 96, 100, 116, 117, 123, 127, 129, 141, 143, 147, "…", 1493, 1522, 1531, 1562, 1609], "ζ = 1": [72, 77, 83, 85, 85, 91, 109, 116, 124, 125, 130, 130, 134, 142, 146, "…", 1504, 1530, 1541, 1559, 1602]}, "(0, 0, ζ)": {"ζ = 0": [0, 0, 0, 80, 86, 88, 92, 94, 122, 126, 130, 133, 143, 143, 146, 151, 153, "…", 1488, 1513, 1518, 1554, 1587], "ζ = 1/2*": [49, 61, 75, 81, 93, 96, 106, 110, 120, 121, 126, 126, 127, 145, 145, "…", 1506, 1513, 1515, 1559, 1575], "ζ = 1": [72, 77, 83, 85, 85, 91, 109, 116, 124, 125, 130, 130, 134, 142, 146, "…", 1504, 1530, 1541, 1559, 1602]}}, "density_of_states": {"bin_width_cm-1": 100, "percent_of_modes": [6, 25, 26, 6, 0, 0, 6, 6, 6, 0, 3, 3, 0, 0, 8, 4, 0]}, "mean_frequency_cm-1": 520, "mean_frequency_by_element_cm-1": {"Na": 192, "Y": 185, "C": 1013, "O": 503}, "debye_temperature_of_the_mean_frequency_K": 998, "widest_gap_cm-1": 311, "branch_groups": [{"branches": 60, "range_cm-1": [0, 368], "kinetic_energy_percent": {"O": 54, "Na": 30}}, {"branches": 6, "range_cm-1": [679, 697], "kinetic_energy_percent": {"O": 93}}, {"branches": 6, "range_cm-1": [728, 752], "kinetic_energy_percent": {"O": 92}}, {"branches": 6, "range_cm-1": [837, 858], "kinetic_energy_percent": {"C": 78, "O": 22}}, {"branches": 2, "range_cm-1": [1082, 1084], "kinetic_energy_percent": {"O": 98}}, {"branches": 4, "range_cm-1": [1097, 1108], "kinetic_energy_percent": {"O": 100}}, {"branches": 12, "range_cm-1": [1397, 1614], "kinetic_energy_percent": {"C": 72, "O": 28}}], "zero_point_energy_meV_per_atom": 96.8, "vibrational_free_energy_meV_per_atom": {"50 K": 97, "100 K": 95, "200 K": 86, "298 K": 70, "600 K": -11, "1000 K": -168}, "vibrational_entropy_J_per_K_mol_atoms": {"50 K": 1.2, "100 K": 5.0, "200 K": 12.8, "298 K": 18.8, "600 K": 31.9, "1000 K": 43.2}, "isochoric_heat_capacity_J_per_K_mol_atoms": {"50 K": 2.9, "100 K": 8.4, "200 K": 13.7, "298 K": 16.4, "600 K": 20.9, "1000 K": 23.1}, "isochoric_specific_heat_at_298_K_J_per_g_K": 0.776, "mean_on_site_force_constant_N_per_m": {"Na": 56, "Y": 224, "C": 909, "O": 395}, "rms_displacement_along_one_axis_at_298_K_Å": {"Na": 0.118, "Y": 0.076, "C": 0.092, "O": 0.114}, "rms_displacement_along_one_axis_at_0_K_Å": {"Na": 0.066, "Y": 0.036, "C": 0.053, "O": 0.065}, "rms_displacement_by_axis_at_298_K_Å": {"Na": {"a": 0.131, "b": 0.097, "c": 0.124}, "Y": {"a": 0.076, "b": 0.072, "c": 0.079}, "C": {"a": 0.092, "b": 0.091, "c": 0.092}, "O": {"a": 0.117, "b": 0.105, "c": 0.12}}}, "ground_state": {"method": "r²SCAN", "program": "dft", "energy_above_hull_meV_per_atom": 0, "magnetic_order": "none"}, "notes_on_the_results": {"notes": ["For the interpolation, each force constant, apart from the dipoles' part, which is summed by Ewald's method, is shared among its pair's periodic images, with weights that fall as the seventh power of their distance, and the shares are then adjusted to meet Born and Huang's conditions of rotational invariance and zero stress. That leaves the modes at the superlattice's own wavevectors as they were calculated.", "The zone's boundary is listed only where a wave doubles the cell. The softest mode there has 70% of its kinetic energy on O, 14% on Na and 12% on C. O moves furthest.", "The dispersion's lines are in the reciprocal axes of the conventional cell, and run from Γ up to the wave that doubles the primitive cell. A point with * is interpolated, which is least sure for the lowest branches, and can make a real mode imaginary, or an imaginary one real. At ζ = 0 the longitudinal modes have their shift for that direction. Only the lowest and the highest modes are listed, and … stands for the rest."]}, "run_times": {"this_property": ["r²SCAN single point (32 atoms, 32 k-points): 25 s on 4 vCPUs (AMD EPYC).", "r²SCAN single point, 236 runs: from 8 s (32 atoms, 32 k-points) to 23 s (64 atoms, 16 k-points) on 16 vCPUs (AMD EPYC), summing to 63 min.", "r²SCAN DFPT permittivity and Born charges with their ground state (32 atoms, 32 k-points, further k-points of its own for the field's response): 16 s on 16 vCPUs (AMD EPYC).", "phonopy, phonon spectrum and thermal properties from given force constants (32 atoms): 8 s on 4 vCPUs (AMD EPYC).", "phonopy, phonon spectrum and thermal properties from given force constants (32 atoms): 68 s on 1 vCPU (Intel Xeon).", "phonopy, phonon density of states from given force constants (32 atoms): 15 s on 1 vCPU (Intel Xeon).", "phonopy, phonon dispersion from given force constants (32 atoms): 2 s on 1 vCPU (Intel Xeon).", "Together these used 17 vCPU-hours."]}}